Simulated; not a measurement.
{"formula": "ScCrPoO6", "space_group": "P-31c", "property": "orbital make-up of the electronic states", "method": {"name": "r²SCAN, with Löwdin's projections of the states", "program": "our DFT code", "known_error": "In our tests on 61 crystals, our DFT code and VASP agreed within 0.05 eV on a centre and 1 point on a share nine times in ten, but another choice of orbitals often changes a share by 10 to 60% of itself, and typically moves a centre by 0.1 eV, or by 0.3 for an early metal's d and 0.7 for a metal's p."}, "notes": ["Our DFT code projects the states on free atoms' orbitals, made orthogonal by Löwdin's method, and our own script averages over energy, so counts and shares are approximate.", "A shell's centre is the mean energy of the middle 80% of its filled states, over all its element's atoms, and its marks are the means around their 10% and 90% points. Its count includes its share of the bonds, so a formally empty shell has one too.", "What a shell has below the lowest energy that is counted, as in the 2s bands of N, O and F, is left out, so its count can be short.", "Energies are from the valence-band top, and states are counted down to −12 eV. A shell may have gaps between its marks, so its centre is a mean and needn't be a level. Weight in a distant band can pull a mark far out, and the centre too.", "The shares of the highest filled and the lowest empty state are means over any states that are degenerate with them. Those within 0.3 eV can differ, since a flatter band nearby can outweigh that state.", "The rest of the states lies in shells that aren't named, such as most elements' outer s, or in no orbital, as between the atoms. Most metals' empty p shells aren't projected on, so their neighbours' counts and shares take in part of that weight.", "The d shell of Sc is wide enough to take in part of the neighbours' states, so its weight in the filled states can be too high.", "These states are calculated without spin–orbit coupling, which would split Po 6p.", "The remaining notes are on the crystal's structure and ground state.", "Nearly all the compounds of Po from which the hull is built are copies of like elements' compounds, so a missing competing phase is likelier than usual.", "Without spin–orbit coupling, the gap in r²SCAN of a compound of Pb, Bi or Po can be far wider than the real one, as it is in PbTe and Bi₂Te₃.", "r²SCAN can choose the wrong magnetic order, or give one to a crystal that really has none."], "caution": "The crystal's structure or ground state is in some doubt; see the notes after the results.", "structure": {"cell": {"a": 5.203, "c": 9.029}, "sites": [["Sc", "2b", 0, 0, 0], ["Cr", "2c", "1/3", "2/3", 0.25], ["Po", "2d", "2/3", "1/3", 0.25], ["O", "12i", -0.0236, 0.3319, 0.6313]], "relaxed_in": "r²SCAN", "starting_structure": "a guess, made by putting other elements into another crystal's structure, with its cell estimated from like compounds, by learned potentials and a fit to DFT's volumes"}, "values": {"filled_shells": {"Sc 3d": {"electrons_per_atom": 1.1, "centre_eV": -3.87, "lower_mark_eV": -6.1, "upper_mark_eV": -1.6}, "Cr 3d": {"electrons_per_atom": 4.0, "centre_eV": -2.65, "lower_mark_eV": -5.6, "upper_mark_eV": -0.3}, "Po 6p": {"electrons_per_atom": 1.4, "centre_eV": -5.91, "lower_mark_eV": -6.6, "upper_mark_eV": -3.7}, "O 2p": {"electrons_per_atom": 4.9, "centre_eV": -3.47, "lower_mark_eV": -5.9, "upper_mark_eV": -1.5}}, "shares_within_0.3_eV_of_the_valence_band_top_percent": {"Cr 3d": 57, "O 2p": 37, "Sc 3d": 1, "Po 6p": 1, "the rest": 4}, "shares_within_0.3_eV_of_the_conduction_band_bottom_percent": {"O 2p": 53, "Cr 3d": 21, "Sc 3d": 6, "the rest": 19}, "shares_of_the_highest_filled_state_percent": {"Cr 3d": 56, "O 2p": 40, "Sc 3d": 1, "Po 6p": 1, "the rest": 2}, "shares_of_the_lowest_empty_state_percent": {"O 2p": 50, "Cr 3d": 22, "Sc 3d": 9, "the rest": 18}}, "ground_state": {"method": "r²SCAN", "program": "our DFT code", "energy_above_hull_meV_per_atom": 150, "magnetic_order": "antiferromagnetic"}, "notes_on_the_results": {"notes": ["The remaining notes are on the crystal's structure and ground state.", "A non-collinear magnetic order, of which none was calculated, is likely to be lower.", "In its magnetic order, a distortion shifts atoms by up to 0.01 Å, which is averaged out in the structure that is given.", "The ground state's band edges weren't searched for again with spin–orbit coupling, so its gap with that may be too wide."]}, "run_times": {"this_property": ["Our DFT code, r²SCAN single point with density of states (36 atoms, 96 k-points, 396-point k-mesh for the density of states, spin-polarised): 74 s on 16 vCPUs (AMD EPYC)."]}}